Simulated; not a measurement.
{"material": "Zr₂Rh on AlGaN₂(10-10)", "family": "contacts to nitride semiconductors", "design": {"semiconductor": "AlGaN2", "face": "(10-10)", "contact": "Zr2Rh"}, "name": "Zr₂Rh on AlGaN₂(10-10)", "semiconductor": "AlGaN2", "semiconductor_face": "(10-10)", "contact": "Zr2Rh", "contact_structure": "relaxed from COD 1524522", "contact_space_group": "I4/mcm", "spin": "none, so any magnetic order is left out", "terminating_element": null, "segregated_element": null, "method": "Periodic cells of alternating semiconductor and contact, each with two interfaces and its own orientation of the contact, which takes the strain. The learned potential PET-MAD chose each cell's endings and arrangement. Our DFT code then relaxed all but the semiconductor's middle in r²SCAN (PAW, 480 eV). A barrier joins r²SCAN's Fermi level to the bulk's HSE06 band edges through the electrostatic potential in that middle, with spin–orbit coupling in the valence edge. It is the named face's, and the interface energy is the mean of that face's and the opposite one's. The interface energy is against the bulk semiconductor and the strained contact, whose strain energy is the learned potential's, at the chemical potentials given, which are in the middle of any range that is left free, and against the pure element for any added atoms. That with no reservoir has each cell at the potentials that favour it least, of those that the two crystals allow with the difference between the two mixed elements held as given. A relaxation has settled once its forces are under 0.12 eV/Å and the next step promises under 0.03 eV, or once they are under 0.35 eV/Å and two steps have gained under 0.03 eV.", "check_against_measurements": {"summary": "This method failed its comparison with measurements on such contacts. Against published electron barriers of 13 contacts on GaN and AlN, it was 1.16 eV off (root mean square), though studies of n-type and p-type layers differ by more than that among themselves. Within one study, the difference between two contacts was 1.00 eV off, which is worse than the 0.42 eV of predicting none. AlGaN₂, BN, most compounds and interface energies are unchecked. That comparison came before the search was made to favour stoichiometric faces, and a rerun of most of its cases was still worse than predicting none. The calculated gaps of GaN and AlN are 3.15 and 5.61 eV, against a measured 3.43 (Liu et al., MRS Proceedings) and 6.02 (Physical Review B 82, 075208, 2010). So these values are this method's, and aren't known to be a real contact's.", "properties": {}}, "notes": ["this face is nonpolar, but the ordered crystal's two sides differ, so the barrier is one side's, and is rough, as the potential's slope in the semiconductor's middle is followed in a straight line to the face", "every interface is clean and at 0 K; the search lets the outer 3 to 4 Å of each crystal mix, which for a reactive metal can take up most or all of the contact, as that may be only 11 Å thick", "the search is short and can miss the lowest arrangement, and the barriers have no image lowering or band bending", "the k-mesh is shifted to leave out the zone's centre, so states at a band's very edge aren't sampled; a negative barrier means that the Fermi level lies in the band, and its size is rough", "VASP supplied the band edges' small steps from the k-mesh to the true extrema, and the spin–orbit shift", "the two mixed elements' chemical potentials differ as the energies of formation of AlN and GaN do, or as nearly as the contact allows", "in choosing the cells, any more or less N than a stoichiometric face has was priced at whichever end of the semiconductor's range of chemical potentials favours it least", "AlGaN₂ is an ordered crystal, which stands for the alloy with equal parts"], "caution": "Some of these results are doubtful; see the notes after them.", "electron_barrier_eV": 1.69, "hole_barrier_eV": 2.49, "hse06_band_gap_eV": 4.18, "interface_energy_J_per_m2": -0.85, "interface_energy_with_no_reservoir_J_per_m2": -0.33, "values_are": "means over the cells", "cells_without_a_result": 0, "barrier_standard_error_eV": 0.26, "barrier_standard_error_is": "from these cells' scatter", "chemical_potentials_against_the_elements_eV": {"Al": -2.6, "Ga": -0.65, "N": -0.65, "Zr": -0.44, "Rh": -0.89}, "cells": [{"contact_face": "(112)", "contact_strains_percent": [2.8, -5.5], "area_angstrom2": 48.1, "formula": "Al27Ga28N59Rh11Zr21", "electron_barrier_eV": 2.01, "hole_barrier_eV": 2.18, "interface_energy_J_per_m2": -0.97, "rough_electron_barrier_at_the_opposite_face_eV": 1.47, "k_mesh": [6, 4, 1], "largest_force_eV_per_angstrom": 0.131, "relaxation_settled": true, "thickest_mixed_layer_angstrom": 2.8, "contact_atoms": 32, "contact_atoms_over_3.6_angstrom_from_the_semiconductors": 13, "structure_from_the_learned_potential": {"lattice_angstrom": [[0.0, 5.098, 0.0], [-9.436, 0.0, 0.0], [-3.36, 0.51, 39.03]], "species": ["Zr", "Zr", "Rh", "Rh", "N", "Zr", "Zr", "Zr", "Zr", "Ga", "Ga", "N", "N", "N", "N", "Al", "N", "Al", "N", "Al", "N", "N", "Ga", "N", "Ga", "Ga", "N", "Al", "Al", "N", "Al", "N", "N", "N", "N", "Ga", "Ga", "Ga", "Al", "N", "Al", "N", "Al", "N", "Ga", "N", "Ga", "N", "Ga", "N", "Al", "N", "Al", "N", "Al", "N", "Ga", "N", "Ga", "N", "Ga", "N", "Al", "N", "Al", "N", "Al", "N", "Ga", "N", "Ga", "N", "Ga", "N", "Al", "N", "Al", "N", "Al", "N", "Ga", "N", "Ga", "N", "Ga", "N", "Al", "N", "Al", "N", "Al", "N", "Ga", "N", "Ga", "N", "Ga", "N", "Al", "Al", "Al", "N", "N", "N", "N", "N", "Ga", "Ga", "N", "Ga", "Al", "Al", "N", "N", "Al", "N", "N", "N", "N", "Ga", "Ga", "Zr", "Zr", "Zr", "Rh", "Rh", "Rh", "N", "Zr", "Zr", "Rh", "Zr", "Zr", "Rh", "Zr", "Zr", "Rh", "Zr", "Zr", "Rh", "Zr", "Zr", "Rh", "Zr", "Zr", "Rh"], "cartesian_positions_angstrom": [[-6.06, 2.703, -16.868], [-1.371, 3.577, -16.252], [-3.772, 2.407, -15.47], [-8.367, 2.664, -15.388], [-6.513, 3.827, -15.203], [-4.657, 5.107, -14.732], [-7.936, 0.225, -14.546], [-1.621, 0.938, -14.227], [-6.158, 2.656, -13.426], [-0.173, 3.218, -13.274], [-2.991, 3.221, -13.254], [-6.243, 0.58, -13.208], [-3.2, 0.134, -13.173], [-0.025, 0.199, -13.121], [-6.286, 3.234, -11.403], [-6.283, 5.131, -11.362], [-0.004, 3.204, -11.324], [-3.16, 5.101, -11.285], [-3.142, 3.2, -11.309], [-9.435, 5.1, -11.259], [-7.845, 0.589, -10.444], [-4.732, 0.59, -10.438], [-7.863, 2.542, -10.461], [-1.583, 0.581, -10.422], [-4.717, 2.542, -10.439], [-1.57, 2.527, -10.43], [-7.86, 3.207, -8.654], [-7.854, 5.101, -8.611], [-4.725, 5.101, -8.606], [-4.723, 3.208, -8.641], [-1.576, 5.095, -8.595], [-1.572, 3.205, -8.628], [-9.431, 0.578, -7.724], [-3.152, 0.579, -7.718], [-6.291, 0.581, -7.716], [-9.432, 2.546, -7.716], [-6.294, 2.546, -7.716], [-3.147, 2.545, -7.712], [-6.29, 0.008, -5.891], [-6.292, 3.212, -5.911], [-3.146, 0.008, -5.892], [-3.147, 3.212, -5.908], [-9.434, 0.008, -5.895], [-9.435, 3.211, -5.911], [-7.864, 2.55, -4.994], [-7.864, 0.584, -4.994], [-4.718, 2.55, -4.994], [-4.718, 0.584, -4.994], [-1.573, 2.55, -4.994], [-1.573, 0.584, -4.994], [-4.718, 0.012, -3.178], [-4.718, 3.217, -3.178], [-1.573, 0.012, -3.178], [-1.573, 3.217, -3.178], [-7.864, 0.012, -3.178], [-7.864, 3.217, -3.178], [-6.291, 2.55, -2.27], [-6.291, 0.584, -2.27], [-3.145, 2.55, -2.27], [-3.145, 0.584, -2.27], [-9.436, 2.55, -2.27], [-9.436, 0.584, -2.27], [-3.145, 0.012, -0.454], [-3.145, 3.217, -0.454], [-9.436, 0.012, -0.454], [-9.436, 3.217, -0.454], [-6.291, 0.012, -0.454], [-6.291, 3.217, -0.454], [-4.718, 2.55, 0.454], [-4.718, 0.584, 0.454], [-1.573, 2.55, 0.454], [-1.573, 0.584, 0.454], [-7.864, 2.55, 0.454], [-7.864, 0.584, 0.454], [-1.573, 0.012, 2.27], [-1.573, 3.217, 2.27], [-7.864, 0.012, 2.27], [-7.864, 3.217, 2.27], [-4.718, 0.012, 2.27], [-4.718, 3.217, 2.27], [-3.145, 2.55, 3.178], [-3.145, 0.584, 3.178], [-9.436, 2.55, 3.178], [-9.436, 0.584, 3.178], [-6.291, 2.55, 3.178], [-6.291, 0.584, 3.178], [-9.436, 0.012, 4.994], [-9.436, 3.217, 4.994], [-6.291, 0.012, 4.994], [-6.291, 3.217, 4.994], [-3.145, 0.012, 4.994], [-3.145, 3.217, 4.994], [-1.569, 2.554, 5.9], [-1.573, 0.589, 5.907], [-7.867, 2.554, 5.9], [-7.864, 0.589, 5.907], [-4.718, 2.552, 5.888], [-4.719, 0.59, 5.901], [-4.718, 5.11, 7.7], [-1.568, 5.113, 7.71], [-7.866, 5.113, 7.711], [-4.718, 3.217, 7.712], [-1.563, 3.218, 7.731], [-7.873, 3.217, 7.732], [-6.287, 0.591, 8.617], [-3.149, 0.591, 8.615], [-3.144, 2.55, 8.602], [-6.291, 2.55, 8.604], [-9.436, 0.59, 8.632], [-9.436, 2.554, 8.658], [-6.286, 5.128, 10.417], [-3.148, 5.128, 10.415], [-3.142, 3.233, 10.418], [-6.294, 3.234, 10.42], [-9.434, 5.13, 10.431], [-9.436, 3.237, 10.507], [-1.569, 0.618, 11.305], [-7.866, 0.617, 11.307], [-4.716, 0.546, 11.372], [-7.854, 2.653, 11.473], [-1.582, 2.654, 11.473], [-4.716, 2.621, 11.668], [-1.84, 0.448, 13.384], [-7.6, 0.447, 13.388], [-4.724, 4.865, 13.7], [-6.917, 3.039, 13.828], [-2.523, 3.041, 13.824], [-9.44, 0.16, 14.458], [-4.717, 1.974, 14.888], [-9.436, 3.074, 14.683], [-2.215, 2.023, 16.344], [-6.207, 4.522, 16.292], [-3.227, 4.525, 16.292], [-7.218, 2.01, 16.344], [-9.435, 0.529, 16.667], [-4.715, 1.889, 17.952], [-7.137, 0.592, 18.719], [-1.593, 3.141, 18.712], [-7.833, 3.142, 18.708], [-2.29, 0.604, 18.709], [-4.71, 4.35, 19.631], [0.006, 0.568, 20.097], [-2.372, 4.324, 21.124], [-6.311, 1.675, 21.271], [-3.114, 1.72, 21.31], [-7.144, 4.316, 21.176]]}, "structure_relaxed_in_r2scan": {"lattice_angstrom": [[0.0, 5.098, 0.0], [-9.436, 0.0, 0.0], [-3.339, 0.539, 39.05]], "species": ["Zr", "Zr", "Rh", "Rh", "N", "Zr", "Zr", "Zr", "Zr", "Ga", "Ga", "N", "N", "N", "N", "Al", "N", "Al", "N", "Al", "N", "N", "Ga", "N", "Ga", "Ga", "N", "Al", "Al", "N", "Al", "N", "N", "N", "N", "Ga", "Ga", "Ga", "Al", "N", "Al", "N", "Al", "N", "Ga", "N", "Ga", "N", "Ga", "N", "Al", "N", "Al", "N", "Al", "N", "Ga", "N", "Ga", "N", "Ga", "N", "Al", "N", "Al", "N", "Al", "N", "Ga", "N", "Ga", "N", "Ga", "N", "Al", "N", "Al", "N", "Al", "N", "Ga", "N", "Ga", "N", "Ga", "N", "Al", "N", "Al", "N", "Al", "N", "Ga", "N", "Ga", "N", "Ga", "N", "Al", "Al", "Al", "N", "N", "N", "N", "N", "Ga", "Ga", "N", "Ga", "Al", "Al", "N", "N", "Al", "N", "N", "N", "N", "Ga", "Ga", "Zr", "Zr", "Zr", "Rh", "Rh", "Rh", "N", "Zr", "Zr", "Rh", "Zr", "Zr", "Rh", "Zr", "Zr", "Rh", "Zr", "Zr", "Rh", "Zr", "Zr", "Rh", "Zr", "Zr", "Rh"], "cartesian_positions_angstrom": [[-6.091, 2.703, -16.882], [-1.383, 3.575, -16.257], [-3.79, 2.403, -15.44], [-8.359, 2.701, -15.373], [-6.503, 3.826, -15.181], [-4.684, 5.116, -14.707], [-7.928, 0.235, -14.53], [-1.622, 0.949, -14.275], [-6.16, 2.658, -13.426], [-0.163, 3.226, -13.293], [-2.972, 3.233, -13.274], [-6.256, 0.58, -13.185], [-3.196, 0.141, -13.178], [-0.038, 0.231, -13.123], [-6.282, 3.236, -11.393], [-6.287, 5.131, -11.358], [-0.006, 3.213, -11.324], [-3.157, 5.105, -11.296], [-3.134, 3.205, -11.308], [-9.439, 5.109, -11.274], [-7.849, 0.596, -10.434], [-4.73, 0.595, -10.43], [-7.862, 2.549, -10.471], [-1.583, 0.588, -10.413], [-4.712, 2.546, -10.448], [-1.567, 2.537, -10.433], [-7.858, 3.211, -8.645], [-7.856, 5.106, -8.618], [-4.724, 5.106, -8.614], [-4.72, 3.212, -8.633], [-1.576, 5.101, -8.603], [-1.571, 3.209, -8.615], [-9.431, 0.583, -7.716], [-3.151, 0.583, -7.711], [-6.291, 0.585, -7.712], [-9.43, 2.547, -7.72], [-6.292, 2.548, -7.721], [-3.146, 2.546, -7.716], [-6.291, 0.009, -5.896], [-6.291, 3.212, -5.907], [-3.147, 0.008, -5.895], [-3.147, 3.212, -5.904], [-9.435, 0.008, -5.898], [-9.434, 3.211, -5.906], [-7.864, 2.55, -4.994], [-7.864, 0.584, -4.994], [-4.718, 2.55, -4.994], [-4.718, 0.584, -4.994], [-1.573, 2.55, -4.994], [-1.573, 0.584, -4.994], [-4.718, 0.012, -3.178], [-4.718, 3.217, -3.178], [-1.573, 0.012, -3.178], [-1.573, 3.217, -3.178], [-7.864, 0.012, -3.178], [-7.864, 3.217, -3.178], [-6.291, 2.55, -2.27], [-6.291, 0.584, -2.27], [-3.145, 2.55, -2.27], [-3.145, 0.584, -2.27], [-9.436, 2.55, -2.27], [-9.436, 0.584, -2.27], [-3.145, 0.012, -0.454], [-3.145, 3.217, -0.454], [-9.436, 0.012, -0.454], [-9.436, 3.217, -0.454], [-6.291, 0.012, -0.454], [-6.291, 3.217, -0.454], [-4.718, 2.55, 0.454], [-4.718, 0.584, 0.454], [-1.573, 2.55, 0.454], [-1.573, 0.584, 0.454], [-7.864, 2.55, 0.454], [-7.864, 0.584, 0.454], [-1.573, 0.012, 2.27], [-1.573, 3.217, 2.27], [-7.864, 0.012, 2.27], [-7.864, 3.217, 2.27], [-4.718, 0.012, 2.27], [-4.718, 3.217, 2.27], [-3.145, 2.55, 3.178], [-3.145, 0.584, 3.178], [-9.436, 2.55, 3.178], [-9.436, 0.584, 3.178], [-6.291, 2.55, 3.178], [-6.291, 0.584, 3.178], [-9.436, 0.012, 4.994], [-9.436, 3.217, 4.994], [-6.291, 0.012, 4.994], [-6.291, 3.217, 4.994], [-3.145, 0.012, 4.994], [-3.145, 3.217, 4.994], [-1.568, 2.553, 5.908], [-1.571, 0.589, 5.898], [-7.868, 2.553, 5.908], [-7.865, 0.589, 5.897], [-4.718, 2.55, 5.894], [-4.718, 0.591, 5.89], [-4.718, 5.112, 7.702], [-1.564, 5.114, 7.714], [-7.871, 5.114, 7.713], [-4.718, 3.22, 7.703], [-1.558, 3.218, 7.727], [-7.877, 3.218, 7.726], [-6.293, 0.596, 8.595], [-3.143, 0.596, 8.595], [-3.144, 2.551, 8.606], [-6.292, 2.551, 8.606], [-9.436, 0.596, 8.63], [-9.436, 2.56, 8.679], [-6.297, 5.134, 10.406], [-3.138, 5.134, 10.407], [-3.139, 3.241, 10.402], [-6.296, 3.241, 10.402], [-9.435, 5.138, 10.449], [-9.435, 3.243, 10.513], [-1.574, 0.628, 11.309], [-7.86, 0.627, 11.31], [-4.718, 0.6, 11.281], [-7.847, 2.665, 11.5], [-1.587, 2.665, 11.497], [-4.718, 2.621, 11.628], [-1.827, 0.422, 13.398], [-7.602, 0.42, 13.398], [-4.717, 4.794, 13.822], [-6.95, 3.012, 13.835], [-2.475, 3.019, 13.83], [-9.432, 0.099, 14.478], [-4.708, 1.977, 14.913], [-9.429, 3.068, 14.8], [-2.21, 2.007, 16.355], [-6.215, 4.507, 16.28], [-3.214, 4.507, 16.284], [-7.203, 1.977, 16.362], [-9.444, 0.544, 16.732], [-4.718, 1.88, 17.971], [-7.074, 0.582, 18.752], [-1.585, 3.16, 18.736], [-7.887, 3.146, 18.701], [-2.358, 0.618, 18.733], [-4.711, 4.402, 19.701], [-0.002, 0.588, 20.117], [-2.327, 4.35, 21.145], [-6.295, 1.688, 21.308], [-3.184, 1.743, 21.362], [-7.163, 4.278, 21.183]]}}, {"contact_face": "(112)", "contact_strains_percent": [2.8, -5.5], "area_angstrom2": 48.1, "formula": "Al27Ga28N59Rh10Zr21", "electron_barrier_eV": 1.9, "hole_barrier_eV": 2.28, "interface_energy_J_per_m2": -0.88, "rough_electron_barrier_at_the_opposite_face_eV": 1.64, "k_mesh": [6, 4, 1], "largest_force_eV_per_angstrom": 0.09, "relaxation_settled": true, "thickest_mixed_layer_angstrom": 2.8, "contact_atoms": 31, "contact_atoms_over_3.6_angstrom_from_the_semiconductors": 13, "structure_from_the_learned_potential": {"lattice_angstrom": [[0.0, 5.098, 0.0], [-9.436, 0.0, 0.0], [-3.344, 0.234, 38.728]], "species": ["Zr", "Zr", "Rh", "Rh", "N", "Zr", "Zr", "Zr", "Zr", "Ga", "N", "Ga", "N", "N", "N", "Al", "N", "N", "Al", "Al", "N", "Ga", "N", "N", "Ga", "Ga", "N", "Al", "N", "Al", "Al", "N", "N", "N", "N", "Ga", "Ga", "Ga", "Al", "N", "Al", "N", "Al", "N", "Ga", "N", "Ga", "N", "Ga", "N", "Al", "N", "Al", "N", "Al", "N", "Ga", "N", "Ga", "N", "Ga", "N", "Al", "N", "Al", "N", "Al", "N", "Ga", "N", "Ga", "N", "Ga", "N", "Al", "N", "Al", "N", "Al", "N", "Ga", "N", "Ga", "N", "Ga", "N", "Al", "N", "Al", "N", "Al", "N", "Ga", "N", "Ga", "N", "Ga", "N", "Al", "Al", "Al", "N", "N", "N", "N", "N", "N", "Ga", "Ga", "Ga", "Al", "Al", "Al", "N", "N", "N", "N", "N", "N", "Ga", "Ga", "Zr", "Zr", "Zr", "Rh", "Rh", "Zr", "N", "Zr", "Rh", "Rh", "Zr", "Zr", "Zr", "Zr", "Rh", "Rh", "Zr", "Zr", "Zr", "Zr", "Rh", "Rh", "Zr", "Zr"], "cartesian_positions_angstrom": [[-6.117, 3.11, -16.933], [-1.398, 2.085, -16.127], [-3.8, 2.992, -15.401], [-8.405, 3.069, -15.292], [-6.42, 4.177, -15.217], [-4.646, 0.357, -14.689], [-7.926, 0.498, -14.593], [-1.568, 4.729, -14.19], [-6.206, 2.874, -13.442], [-0.165, 2.473, -13.192], [-6.255, 0.785, -13.173], [-2.969, 2.424, -13.173], [-3.162, 0.462, -13.113], [-0.002, 0.503, -13.091], [-6.289, 3.306, -11.394], [-6.285, 0.114, -11.358], [-0.012, 3.168, -11.363], [-3.138, 3.152, -11.362], [-3.16, 5.048, -11.311], [-9.425, 5.061, -11.298], [-7.858, 0.6, -10.44], [-7.86, 2.559, -10.457], [-4.718, 0.593, -10.435], [-1.578, 0.539, -10.427], [-4.721, 2.55, -10.445], [-1.571, 2.497, -10.413], [-7.863, 3.214, -8.649], [-7.857, 5.109, -8.612], [-4.719, 3.21, -8.644], [-4.722, 5.106, -8.609], [-1.574, 5.086, -8.6], [-1.574, 3.194, -8.626], [-9.433, 0.576, -7.72], [-6.291, 0.585, -7.717], [-3.148, 0.575, -7.717], [-6.293, 2.548, -7.718], [-9.43, 2.54, -7.713], [-3.15, 2.538, -7.71], [-6.29, 0.011, -5.892], [-6.291, 3.214, -5.912], [-3.146, 0.007, -5.89], [-3.147, 3.211, -5.908], [-9.435, 0.008, -5.892], [-9.435, 3.211, -5.91], [-7.864, 2.55, -4.994], [-7.864, 0.584, -4.994], [-4.718, 2.55, -4.994], [-4.718, 0.584, -4.994], [-1.573, 2.55, -4.994], [-1.573, 0.584, -4.994], [-4.718, 0.012, -3.178], [-4.718, 3.217, -3.178], [-1.573, 0.012, -3.178], [-1.573, 3.217, -3.178], [-7.864, 0.012, -3.178], [-7.864, 3.217, -3.178], [-6.291, 2.55, -2.27], [-6.291, 0.584, -2.27], [-3.145, 2.55, -2.27], [-3.145, 0.584, -2.27], [-9.436, 2.55, -2.27], [-9.436, 0.584, -2.27], [-3.145, 0.012, -0.454], [-3.145, 3.217, -0.454], [-9.436, 0.012, -0.454], [-9.436, 3.217, -0.454], [-6.291, 0.012, -0.454], [-6.291, 3.217, -0.454], [-4.718, 2.55, 0.454], [-4.718, 0.584, 0.454], [-1.573, 2.55, 0.454], [-1.573, 0.584, 0.454], [-7.864, 2.55, 0.454], [-7.864, 0.584, 0.454], [-1.573, 0.012, 2.27], [-1.573, 3.217, 2.27], [-7.864, 0.012, 2.27], [-7.864, 3.217, 2.27], [-4.718, 0.012, 2.27], [-4.718, 3.217, 2.27], [-3.145, 2.55, 3.178], [-3.145, 0.584, 3.178], [-9.436, 2.55, 3.178], [-9.436, 0.584, 3.178], [-6.291, 2.55, 3.178], [-6.291, 0.584, 3.178], [-9.436, 0.012, 4.994], [-9.436, 3.217, 4.994], [-6.291, 0.012, 4.994], [-6.291, 3.217, 4.994], [-3.145, 0.012, 4.994], [-3.145, 3.217, 4.994], [-1.57, 2.553, 5.899], [-1.576, 0.588, 5.906], [-7.866, 2.553, 5.899], [-7.862, 0.588, 5.906], [-4.718, 2.55, 5.886], [-4.718, 0.588, 5.9], [-4.717, 5.108, 7.699], [-1.575, 5.112, 7.71], [-7.86, 5.112, 7.71], [-4.718, 3.217, 7.709], [-1.568, 3.218, 7.734], [-7.869, 3.217, 7.734], [-0.0, 0.593, 8.609], [-3.158, 0.589, 8.626], [-6.277, 0.589, 8.626], [-6.286, 2.55, 8.603], [-3.149, 2.55, 8.604], [0.0, 2.554, 8.648], [0.0, 5.133, 10.397], [-3.159, 5.118, 10.427], [-6.275, 5.118, 10.427], [-6.277, 3.23, 10.417], [-3.158, 3.229, 10.419], [-0.0, 3.244, 10.502], [-1.564, 0.631, 11.262], [-7.872, 0.63, 11.259], [-4.717, 0.498, 11.474], [-7.843, 2.664, 11.45], [-1.592, 2.666, 11.454], [-4.717, 2.573, 11.702], [-1.758, 0.523, 13.349], [-7.683, 0.522, 13.347], [-6.758, 3.056, 13.768], [-2.688, 3.058, 13.775], [-4.721, 4.866, 14.132], [-0.002, 0.704, 14.422], [-9.433, 3.061, 14.734], [-6.932, 4.454, 16.073], [-2.513, 4.456, 16.086], [-3.16, 1.913, 16.096], [-6.286, 1.914, 16.092], [-0.012, 0.61, 16.616], [-4.727, 4.552, 17.617], [-2.398, 0.709, 18.513], [-7.072, 0.691, 18.492], [-7.9, 3.261, 18.466], [-1.573, 3.275, 18.487], [-4.753, 2.084, 19.442], [-9.454, 0.777, 19.876], [-7.194, 2.009, 20.94], [-2.313, 2.026, 20.983], [-3.191, 4.676, 21.016], [-6.323, 4.675, 21.038]]}, "structure_relaxed_in_r2scan": {"lattice_angstrom": [[0.0, 5.098, 0.0], [-9.436, 0.0, 0.0], [-3.328, 0.298, 38.761]], "species": ["Zr", "Zr", "Rh", "Rh", "N", "Zr", "Zr", "Zr", "Zr", "Ga", "N", "Ga", "N", "N", "N", "Al", "N", "N", "Al", "Al", "N", "Ga", "N", "N", "Ga", "Ga", "N", "Al", "N", "Al", "Al", "N", "N", "N", "N", "Ga", "Ga", "Ga", "Al", "N", "Al", "N", "Al", "N", "Ga", "N", "Ga", "N", "Ga", "N", "Al", "N", "Al", "N", "Al", "N", "Ga", "N", "Ga", "N", "Ga", "N", "Al", "N", "Al", "N", "Al", "N", "Ga", "N", "Ga", "N", "Ga", "N", "Al", "N", "Al", "N", "Al", "N", "Ga", "N", "Ga", "N", "Ga", "N", "Al", "N", "Al", "N", "Al", "N", "Ga", "N", "Ga", "N", "Ga", "N", "Al", "Al", "Al", "N", "N", "N", "N", "N", "N", "Ga", "Ga", "Ga", "Al", "Al", "Al", "N", "N", "N", "N", "N", "N", "Ga", "Ga", "Zr", "Zr", "Zr", "Rh", "Rh", "Zr", "N", "Zr", "Rh", "Rh", "Zr", "Zr", "Zr", "Zr", "Rh", "Rh", "Zr", "Zr", "Zr", "Zr", "Rh", "Rh", "Zr", "Zr"], "cartesian_positions_angstrom": [[-6.12, 3.09, -16.892], [-1.409, 2.049, -16.232], [-3.792, 3.042, -15.429], [-8.459, 3.091, -15.345], [-6.385, 4.16, -15.164], [-4.646, 0.403, -14.669], [-7.918, 0.486, -14.568], [-1.576, 4.724, -14.238], [-6.213, 2.906, -13.441], [-0.171, 2.492, -13.214], [-6.265, 0.791, -13.151], [-2.973, 2.453, -13.193], [-3.152, 0.482, -13.118], [-0.013, 0.516, -13.098], [-6.284, 3.314, -11.372], [-6.287, 0.12, -11.358], [-0.01, 3.178, -11.355], [-3.134, 3.168, -11.351], [-3.153, 5.062, -11.324], [-9.432, 5.071, -11.316], [-7.862, 0.61, -10.43], [-7.859, 2.566, -10.469], [-4.715, 0.605, -10.426], [-1.576, 0.554, -10.418], [-4.718, 2.559, -10.456], [-1.568, 2.514, -10.422], [-7.862, 3.218, -8.639], [-7.857, 5.114, -8.623], [-4.718, 3.217, -8.633], [-4.722, 5.112, -8.619], [-1.573, 5.095, -8.61], [-1.572, 3.201, -8.614], [-9.433, 0.583, -7.713], [-6.29, 0.592, -7.712], [-3.148, 0.582, -7.71], [-6.292, 2.554, -7.723], [-9.429, 2.545, -7.719], [-3.149, 2.544, -7.716], [-6.291, 0.011, -5.9], [-6.291, 3.213, -5.905], [-3.146, 0.008, -5.898], [-3.147, 3.211, -5.901], [-9.435, 0.008, -5.9], [-9.434, 3.211, -5.903], [-7.864, 2.55, -4.994], [-7.864, 0.584, -4.994], [-4.718, 2.55, -4.994], [-4.718, 0.584, -4.994], [-1.573, 2.55, -4.994], [-1.573, 0.584, -4.994], [-4.718, 0.012, -3.178], [-4.718, 3.217, -3.178], [-1.573, 0.012, -3.178], [-1.573, 3.217, -3.178], [-7.864, 0.012, -3.178], [-7.864, 3.217, -3.178], [-6.291, 2.55, -2.27], [-6.291, 0.584, -2.27], [-3.145, 2.55, -2.27], [-3.145, 0.584, -2.27], [-9.436, 2.55, -2.27], [-9.436, 0.584, -2.27], [-3.145, 0.012, -0.454], [-3.145, 3.217, -0.454], [-9.436, 0.012, -0.454], [-9.436, 3.217, -0.454], [-6.291, 0.012, -0.454], [-6.291, 3.217, -0.454], [-4.718, 2.55, 0.454], [-4.718, 0.584, 0.454], [-1.573, 2.55, 0.454], [-1.573, 0.584, 0.454], [-7.864, 2.55, 0.454], [-7.864, 0.584, 0.454], [-1.573, 0.012, 2.27], [-1.573, 3.217, 2.27], [-7.864, 0.012, 2.27], [-7.864, 3.217, 2.27], [-4.718, 0.012, 2.27], [-4.718, 3.217, 2.27], [-3.145, 2.55, 3.178], [-3.145, 0.584, 3.178], [-9.436, 2.55, 3.178], [-9.436, 0.584, 3.178], [-6.291, 2.55, 3.178], [-6.291, 0.584, 3.178], [-9.436, 0.012, 4.994], [-9.436, 3.217, 4.994], [-6.291, 0.012, 4.994], [-6.291, 3.217, 4.994], [-3.145, 0.012, 4.994], [-3.145, 3.217, 4.994], [-1.568, 2.551, 5.908], [-1.575, 0.587, 5.9], [-7.868, 2.551, 5.908], [-7.862, 0.587, 5.9], [-4.718, 2.547, 5.891], [-4.718, 0.587, 5.892], [-4.719, 5.102, 7.705], [-1.576, 5.109, 7.719], [-7.862, 5.109, 7.72], [-4.718, 3.212, 7.695], [-1.562, 3.213, 7.725], [-7.876, 3.213, 7.725], [-0.001, 0.594, 8.607], [-3.16, 0.584, 8.62], [-6.277, 0.584, 8.619], [-6.29, 2.541, 8.601], [-3.148, 2.541, 8.602], [-0.001, 2.556, 8.679], [-0.002, 5.134, 10.418], [-3.144, 5.106, 10.438], [-6.294, 5.106, 10.437], [-6.292, 3.226, 10.384], [-3.146, 3.226, 10.386], [-0.002, 3.243, 10.513], [-1.566, 0.628, 11.268], [-7.873, 0.628, 11.264], [-4.72, 0.489, 11.479], [-7.834, 2.672, 11.486], [-1.606, 2.672, 11.49], [-4.719, 2.597, 11.649], [-1.728, 0.504, 13.358], [-7.716, 0.504, 13.353], [-6.699, 3.089, 13.733], [-2.746, 3.09, 13.74], [-4.724, 4.983, 13.82], [-0.003, 0.24, 14.493], [-9.439, 3.139, 14.831], [-6.886, 4.514, 16.046], [-2.564, 4.514, 16.059], [-3.103, 1.939, 16.075], [-6.346, 1.941, 16.068], [-0.006, 0.64, 16.694], [-4.725, 4.58, 17.527], [-2.453, 0.764, 18.509], [-7.004, 0.761, 18.488], [-7.914, 3.323, 18.449], [-1.533, 3.321, 18.457], [-4.736, 2.111, 19.408], [-9.447, 0.829, 19.907], [-7.192, 2.137, 20.898], [-2.287, 2.128, 20.965], [-3.182, 4.763, 21.024], [-6.319, 4.751, 21.045]]}}, {"contact_face": "(110)", "contact_strains_percent": [-0.5, -6.9], "area_angstrom2": 48.1, "formula": "Al26Ga29N58Rh12Zr27", "electron_barrier_eV": 1.17, "hole_barrier_eV": 3.01, "interface_energy_J_per_m2": -0.7, "rough_electron_barrier_at_the_opposite_face_eV": 1.44, "k_mesh": [6, 4, 1], "largest_force_eV_per_angstrom": 0.081, "relaxation_settled": true, "thickest_mixed_layer_angstrom": 3.8, "contact_atoms": 39, "contact_atoms_over_3.6_angstrom_from_the_semiconductors": 19, "structure_from_the_learned_potential": {"lattice_angstrom": [[0.0, 5.098, 0.0], [-9.436, 0.0, 0.0], [3.008, 1.871, 41.787]], "species": ["Zr", "Zr", "Rh", "Rh", "Rh", "Zr", "Zr", "Rh", "Zr", "Zr", "Zr", "N", "Ga", "Ga", "Ga", "N", "N", "N", "N", "N", "N", "Al", "Al", "Al", "Ga", "Ga", "Ga", "N", "N", "N", "N", "N", "N", "Al", "Al", "Al", "N", "N", "N", "Ga", "Ga", "Ga", "Al", "N", "Al", "N", "Al", "N", "Ga", "N", "Ga", "N", "Ga", "N", "Al", "N", "Al", "N", "Al", "N", "Ga", "N", "Ga", "N", "Ga", "N", "Al", "N", "Al", "N", "Al", "N", "Ga", "N", "Ga", "N", "Ga", "N", "Al", "N", "Al", "N", "Al", "N", "Ga", "N", "Ga", "N", "Ga", "N", "Al", "N", "Al", "N", "Al", "N", "Ga", "N", "Ga", "N", "Ga", "N", "Al", "Al", "Al", "N", "N", "N", "N", "N", "N", "Ga", "Ga", "Ga", "Al", "Al", "N", "N", "Zr", "N", "N", "Ga", "N", "N", "Zr", "Zr", "Zr", "Zr", "Zr", "Ga", "Rh", "Rh", "Rh", "Rh", "Zr", "Zr", "Zr", "Zr", "Zr", "Zr", "Zr", "Zr", "Rh", "Rh", "Rh", "Rh", "Zr", "Zr", "Zr", "Zr", "Zr", "Zr"], "cartesian_positions_angstrom": [[-9.421, 3.844, -17.842], [-4.737, 1.214, -17.779], [-2.654, 5.092, -16.794], [-6.849, 4.943, -16.796], [-0.026, 1.038, -16.668], [-7.226, 2.433, -16.173], [-2.255, 2.594, -16.103], [-4.797, 3.154, -15.33], [-4.727, 0.522, -14.511], [-7.854, 5.054, -14.266], [-1.564, 5.128, -14.245], [-1.497, 3.027, -14.134], [-6.371, 2.657, -13.287], [-9.259, 2.554, -13.234], [-3.253, 2.666, -13.242], [-6.297, 0.651, -13.095], [-3.183, 0.655, -13.086], [-9.402, 0.584, -13.03], [-6.294, 3.217, -11.417], [-3.16, 3.226, -11.405], [-9.418, 3.188, -11.387], [-6.284, 5.111, -11.307], [-3.16, 5.116, -11.302], [-9.428, 5.078, -11.254], [-1.573, 2.534, -10.475], [-4.727, 2.547, -10.462], [-7.854, 2.534, -10.441], [-1.581, 0.571, -10.421], [-4.724, 0.588, -10.422], [-7.85, 0.574, -10.406], [-1.575, 3.204, -8.661], [-4.721, 3.209, -8.654], [-7.859, 3.205, -8.64], [-4.72, 5.104, -8.6], [-1.577, 5.099, -8.598], [-7.856, 5.099, -8.588], [-0.001, 0.578, -7.713], [-3.148, 0.58, -7.712], [-6.287, 0.582, -7.706], [-3.146, 2.544, -7.725], [-0.003, 2.542, -7.723], [-6.288, 2.544, -7.714], [-6.289, 0.008, -5.886], [-6.29, 3.212, -5.908], [-3.145, 0.008, -5.89], [-3.146, 3.211, -5.916], [-9.436, 0.007, -5.89], [-9.437, 3.21, -5.914], [-7.864, 2.55, -4.994], [-7.864, 0.584, -4.994], [-4.718, 2.55, -4.994], [-4.718, 0.584, -4.994], [-1.573, 2.55, -4.994], [-1.573, 0.584, -4.994], [-4.718, 0.012, -3.178], [-4.718, 3.217, -3.178], [-1.573, 0.012, -3.178], [-1.573, 3.217, -3.178], [-7.864, 0.012, -3.178], [-7.864, 3.217, -3.178], [-6.291, 2.55, -2.27], [-6.291, 0.584, -2.27], [-3.145, 2.55, -2.27], [-3.145, 0.584, -2.27], [-9.436, 2.55, -2.27], [-9.436, 0.584, -2.27], [-3.145, 0.012, -0.454], [-3.145, 3.217, -0.454], [-9.436, 0.012, -0.454], [-9.436, 3.217, -0.454], [-6.291, 0.012, -0.454], [-6.291, 3.217, -0.454], [-4.718, 2.55, 0.454], [-4.718, 0.584, 0.454], [-1.573, 2.55, 0.454], [-1.573, 0.584, 0.454], [-7.864, 2.55, 0.454], [-7.864, 0.584, 0.454], [-1.573, 0.012, 2.27], [-1.573, 3.217, 2.27], [-7.864, 0.012, 2.27], [-7.864, 3.217, 2.27], [-4.718, 0.012, 2.27], [-4.718, 3.217, 2.27], [-3.145, 2.55, 3.178], [-3.145, 0.584, 3.178], [-9.436, 2.55, 3.178], [-9.436, 0.584, 3.178], [-6.291, 2.55, 3.178], [-6.291, 0.584, 3.178], [-9.436, 0.012, 4.994], [-9.436, 3.217, 4.994], [-6.291, 0.012, 4.994], [-6.291, 3.217, 4.994], [-3.145, 0.012, 4.994], [-3.145, 3.217, 4.994], [-1.574, 2.551, 5.886], [-1.578, 0.588, 5.901], [-7.859, 2.554, 5.886], [-7.86, 0.591, 5.896], [-4.72, 2.555, 5.899], [-4.719, 0.586, 5.922], [-7.861, 5.108, 7.668], [-1.586, 5.102, 7.679], [-4.71, 5.108, 7.708], [-1.577, 3.213, 7.728], [-7.845, 3.222, 7.743], [-4.725, 3.216, 7.768], [-9.427, 0.6, 8.544], [-6.301, 0.607, 8.62], [-3.154, 0.582, 8.634], [-9.432, 2.554, 8.614], [-3.135, 2.543, 8.639], [-6.296, 2.587, 8.67], [-0.046, 5.105, 10.284], [-3.055, 5.108, 10.424], [-9.404, 3.237, 10.43], [-3.101, 3.218, 10.472], [-6.35, 0.152, 10.676], [-6.318, 3.063, 10.664], [-1.522, 0.594, 11.226], [-1.529, 2.612, 11.541], [-8.17, 0.56, 11.558], [-4.491, 0.527, 11.59], [-4.58, 2.689, 11.856], [-8.071, 2.772, 12.015], [-0.438, 0.411, 13.052], [-4.134, 5.144, 13.668], [-1.746, 3.001, 14.445], [-6.325, 3.237, 14.477], [-4.097, 2.14, 15.246], [-8.718, 4.186, 15.096], [-6.373, 0.641, 15.114], [-1.801, 0.5, 15.329], [-8.624, 1.746, 15.958], [-4.142, 4.423, 16.432], [-5.678, 1.838, 17.645], [-0.796, 4.366, 17.6], [-7.197, 4.38, 17.564], [-2.53, 1.864, 17.723], [-4.1, 4.419, 19.356], [-8.746, 1.808, 19.136], [-6.44, 3.108, 20.059], [-1.692, 0.562, 20.002], [-4.046, 1.875, 20.086], [-8.797, 4.352, 20.052], [-6.47, 0.572, 20.994], [-1.661, 3.093, 20.98], [-3.28, 0.52, 22.516], [-7.976, 3.122, 22.55], [-4.877, 3.111, 22.528], [-0.13, 0.56, 22.475]]}, "structure_relaxed_in_r2scan": {"lattice_angstrom": [[0.0, 5.098, 0.0], [-9.436, 0.0, 0.0], [3.057, 1.823, 41.777]], "species": ["Zr", "Zr", "Rh", "Rh", "Rh", "Zr", "Zr", "Rh", "Zr", "Zr", "Zr", "N", "Ga", "Ga", "Ga", "N", "N", "N", "N", "N", "N", "Al", "Al", "Al", "Ga", "Ga", "Ga", "N", "N", "N", "N", "N", "N", "Al", "Al", "Al", "N", "N", "N", "Ga", "Ga", "Ga", "Al", "N", "Al", "N", "Al", "N", "Ga", "N", "Ga", "N", "Ga", "N", "Al", "N", "Al", "N", "Al", "N", "Ga", "N", "Ga", "N", "Ga", "N", "Al", "N", "Al", "N", "Al", "N", "Ga", "N", "Ga", "N", "Ga", "N", "Al", "N", "Al", "N", "Al", "N", "Ga", "N", "Ga", "N", "Ga", "N", "Al", "N", "Al", "N", "Al", "N", "Ga", "N", "Ga", "N", "Ga", "N", "Al", "Al", "Al", "N", "N", "N", "N", "N", "N", "Ga", "Ga", "Ga", "Al", "Al", "N", "N", "Zr", "N", "N", "Ga", "N", "N", "Zr", "Zr", "Zr", "Zr", "Zr", "Ga", "Rh", "Rh", "Rh", "Rh", "Zr", "Zr", "Zr", "Zr", "Zr", "Zr", "Zr", "Zr", "Rh", "Rh", "Rh", "Rh", "Zr", "Zr", "Zr", "Zr", "Zr", "Zr"], "cartesian_positions_angstrom": [[-9.49, 3.891, -17.867], [-4.737, 1.297, -17.703], [-2.716, 5.006, -16.8], [-6.95, 4.925, -16.726], [-0.117, 1.044, -16.66], [-7.298, 2.419, -16.168], [-2.257, 2.541, -16.051], [-4.817, 3.181, -15.358], [-4.716, 0.527, -14.492], [-7.819, 5.082, -14.239], [-1.537, 5.117, -14.237], [-1.534, 3.039, -14.094], [-6.329, 2.69, -13.313], [-9.237, 2.574, -13.293], [-3.294, 2.688, -13.251], [-6.269, 0.683, -13.062], [-3.168, 0.652, -13.083], [-9.403, 0.607, -13.018], [-6.293, 3.239, -11.408], [-3.166, 3.239, -11.39], [-9.416, 3.204, -11.384], [-6.281, 5.131, -11.302], [-3.157, 5.13, -11.31], [-9.426, 5.091, -11.262], [-1.57, 2.546, -10.504], [-4.73, 2.562, -10.47], [-7.856, 2.551, -10.462], [-1.58, 0.585, -10.408], [-4.718, 0.605, -10.403], [-7.85, 0.591, -10.391], [-1.575, 3.208, -8.659], [-4.722, 3.217, -8.64], [-7.858, 3.212, -8.633], [-4.718, 5.112, -8.604], [-1.577, 5.105, -8.609], [-7.858, 5.107, -8.596], [-0.002, 0.583, -7.705], [-3.146, 0.586, -7.703], [-6.287, 0.587, -7.697], [-3.143, 2.549, -7.734], [-0.004, 2.547, -7.734], [-6.29, 2.548, -7.72], [-6.29, 0.008, -5.893], [-6.29, 3.211, -5.901], [-3.145, 0.008, -5.897], [-3.145, 3.209, -5.909], [-9.437, 0.007, -5.898], [-9.437, 3.208, -5.908], [-7.864, 2.55, -4.994], [-7.864, 0.584, -4.994], [-4.718, 2.55, -4.994], [-4.718, 0.584, -4.994], [-1.573, 2.55, -4.994], [-1.573, 0.584, -4.994], [-4.718, 0.012, -3.178], [-4.718, 3.217, -3.178], [-1.573, 0.012, -3.178], [-1.573, 3.217, -3.178], [-7.864, 0.012, -3.178], [-7.864, 3.217, -3.178], [-6.291, 2.55, -2.27], [-6.291, 0.584, -2.27], [-3.145, 2.55, -2.27], [-3.145, 0.584, -2.27], [-9.436, 2.55, -2.27], [-9.436, 0.584, -2.27], [-3.145, 0.012, -0.454], [-3.145, 3.217, -0.454], [-9.436, 0.012, -0.454], [-9.436, 3.217, -0.454], [-6.291, 0.012, -0.454], [-6.291, 3.217, -0.454], [-4.718, 2.55, 0.454], [-4.718, 0.584, 0.454], [-1.573, 2.55, 0.454], [-1.573, 0.584, 0.454], [-7.864, 2.55, 0.454], [-7.864, 0.584, 0.454], [-1.573, 0.012, 2.27], [-1.573, 3.217, 2.27], [-7.864, 0.012, 2.27], [-7.864, 3.217, 2.27], [-4.718, 0.012, 2.27], [-4.718, 3.217, 2.27], [-3.145, 2.55, 3.178], [-3.145, 0.584, 3.178], [-9.436, 2.55, 3.178], [-9.436, 0.584, 3.178], [-6.291, 2.55, 3.178], [-6.291, 0.584, 3.178], [-9.436, 0.012, 4.994], [-9.436, 3.217, 4.994], [-6.291, 0.012, 4.994], [-6.291, 3.217, 4.994], [-3.145, 0.012, 4.994], [-3.145, 3.217, 4.994], [-1.575, 2.552, 5.9], [-1.578, 0.591, 5.889], [-7.858, 2.553, 5.904], [-7.86, 0.592, 5.878], [-4.72, 2.555, 5.92], [-4.718, 0.588, 5.907], [-7.854, 5.111, 7.673], [-1.592, 5.112, 7.693], [-4.72, 5.115, 7.724], [-1.578, 3.219, 7.711], [-7.843, 3.222, 7.727], [-4.725, 3.22, 7.753], [-9.423, 0.607, 8.524], [-6.31, 0.601, 8.605], [-3.159, 0.595, 8.627], [-9.432, 2.557, 8.62], [-3.136, 2.555, 8.658], [-6.292, 2.584, 8.692], [-0.036, 5.121, 10.284], [-3.048, 5.133, 10.453], [-9.412, 3.25, 10.391], [-3.091, 3.247, 10.452], [-6.347, 0.197, 10.718], [-6.284, 3.056, 10.616], [-1.506, 0.664, 11.18], [-1.524, 2.672, 11.537], [-8.172, 0.473, 11.607], [-4.478, 0.539, 11.608], [-4.572, 2.739, 11.845], [-8.075, 2.966, 12.012], [-0.446, 0.48, 13.012], [-4.18, 5.163, 13.679], [-1.755, 3.058, 14.426], [-6.364, 3.246, 14.474], [-4.12, 2.198, 15.147], [-8.724, 4.228, 15.052], [-6.367, 0.634, 15.301], [-1.802, 0.536, 15.295], [-8.67, 1.783, 16.0], [-4.144, 4.376, 16.472], [-5.642, 1.804, 17.741], [-0.8, 4.4, 17.599], [-7.196, 4.383, 17.636], [-2.519, 1.843, 17.711], [-4.012, 4.41, 19.351], [-8.757, 1.828, 19.108], [-6.414, 3.126, 20.097], [-1.655, 0.615, 20.059], [-4.023, 1.881, 20.16], [-8.79, 4.356, 20.071], [-6.418, 0.579, 20.961], [-1.625, 3.12, 21.052], [-3.238, 0.545, 22.595], [-7.946, 3.128, 22.496], [-4.828, 3.129, 22.537], [-0.067, 0.585, 22.488]]}}], "notes_on_the_results": {"notes": ["in cell 3 one or more of the contact's atoms have at least four N neighbours, as in their nitride, which the mixed layer's thickness can miss; the barrier is that of this reacted interface", "in cells 1 and 2 the two interfaces together hold much more N than the semiconductor's formula gives, as the search could add and remove atoms; a real contact with less N to draw on could have another barrier", "in all of its cells the two crystals have mixed, so the interface isn't abrupt: the barrier there is that of the mixed layer found, and not of the contact's own crystal and face, and the interface energy includes the heat of that reaction, as far as this thin cell and short search let it go", "the search could add or remove atoms at the chemical potentials given, as if from a reservoir, and the interface energy includes what that gained; had the two crystals been their only source, with pure elements left over or the alloy's proportions shifted, the same cells would give −0.33 J/m², or less if those elements reacted in turn"]}, "run_times": ["structure search with the learned potential PET-MAD, 3 runs (145 to 152 atoms): 626 to 678 s each on 16 vCPUs (AMD EPYC).", "r²SCAN relaxation in our DFT code, 3 runs (145 to 152 atoms): 315 to 1,037 s each on 16 vCPUs (AMD EPYC, Intel Xeon).", "r²SCAN single point in our DFT code (146 atoms): 1,769 s on 16 vCPUs (Intel Xeon).", "r²SCAN single point in our DFT code, 2 runs (145 to 152 atoms): 318 to 430 s each on 16 vCPUs (Intel Xeon)."]}